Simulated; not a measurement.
{"formula": "Sr4AgSn3", "space_group": "Pmm2", "property": "electric field gradients and quadrupole couplings", "method": {"name": "r²SCAN", "program": "dft", "known_error": "In our tests on 74 crystals, none a known magnet or with a U, 83 quadrupole couplings lay typically 10% from the measured ones, but small ones can be far off, and in four salts with nearly degenerate d orbitals Fe's Mössbauer splittings were mostly 1.6 to 3 times too large."}, "notes": ["The gradients are for atoms at rest. Vzz is the tensor's principal value of largest size. A coupling is the size of eQVzz/h, for the isotope's tabulated quadrupole moment Q (Stone, IAEA, INDC(NDS)-0833, 2021). A site's number counts its element's sites in the structure's order.", "Spin–orbit coupling is left out, which can move the gradients at and beside Sn. In our tests it moved some heavy elements' by next to nothing, and Bi's in Bi₂Se₃ by over half.", "The gradients are those of the magnetic state, whose order, uneven filling of the orbitals or slight distortion can give a site a gradient or an asymmetry that the structure's symmetry forbids. Where it makes a site's atoms differ, the largest is given. An NQR line leaves out the hyperfine field of that order, which would split it."], "caution": "Some of these results are doubtful; see the notes after them.", "structure": {"cell": {"a": 4.674, "b": 4.957, "c": 11.949}, "sites": [["Sr", "1a", 0, 0, 0], ["Sr", "1b", 0, 0.5, 0.4901], ["Sr", "1c", 0.5, 0, 0.7165], ["Sr", "1d", 0.5, 0.5, 0.223], ["Ag", "1a", 0, 0, 0.294], ["Sn", "1b", 0, 0.5, 0.7808], ["Sn", "1c", 0.5, 0, 0.425], ["Sn", "1d", 0.5, 0.5, 0.9347]], "relaxed_in": "r²SCAN", "starting_structure": "a calculated one from the Alexandria database"}, "values": {"sites": {"Sr1": {"Vzz_1e21_V_per_m2": -1.1, "asymmetry": 0.63, "Vzz_axis": "along a", "isotope": "87Sr", "quadrupole_coupling_size_MHz": 8.1, "highest_NQR_line_MHz": 1.31}, "Sr2": {"Vzz_1e21_V_per_m2": 3.94, "asymmetry": 0.51, "Vzz_axis": "along c (towards a neighbouring Sn)", "isotope": "87Sr", "quadrupole_coupling_size_MHz": 29.1, "highest_NQR_line_MHz": 4.74}, "Sr3": {"Vzz_1e21_V_per_m2": 1.52, "asymmetry": 0.65, "Vzz_axis": "along b", "isotope": "87Sr", "quadrupole_coupling_size_MHz": 11.2, "highest_NQR_line_MHz": 1.8}, "Sr4": {"Vzz_1e21_V_per_m2": 1.3, "asymmetry": 0.08, "Vzz_axis": "along a", "isotope": "87Sr", "quadrupole_coupling_size_MHz": 9.59, "highest_NQR_line_MHz": 1.6}, "Ag": {"Vzz_1e21_V_per_m2": -10.9, "asymmetry": 0.73}, "Sn1": {"Vzz_1e21_V_per_m2": -17.4, "asymmetry": 0.73}, "Sn2": {"Vzz_1e21_V_per_m2": -13.0, "asymmetry": 0.38}, "Sn3": {"Vzz_1e21_V_per_m2": -17.5, "asymmetry": 0.7}}}, "ground_state": {"method": "r²SCAN", "program": "dft", "energy_above_hull_meV_per_atom": 62, "magnetic_order": "ferromagnetic", "kind_of_order_is_decided_in_this_method": false}, "notes_on_the_results": {"notes": ["At Ag, Sn1, Sn2 and Sn3, a coarser mesh of k-points may change the gradient by up to a quarter, or by 0.04 × 10²¹ V/m² where it is small.", "The remaining notes are on the crystal's structure and ground state.", "The magnetic order is undecided, since no order with opposed spins was tried. DFT often gives a metal weak moments that the real one lacks, so this one's may not be real."]}, "run_times": {"this_property": ["r²SCAN single point with electric field gradients, 2 runs (8 atoms, spin-polarised): 1.7 min (704 k-points) and 3.2 min (1,430 k-points) on 16 vCPUs (AMD EPYC)."]}}